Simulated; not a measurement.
{"film": "TiSi2", "face": "C54-TiSi₂(131)", "precursor": "Ti(N(CH3)2)2Cl2", "co_reactants": ["SiCl4", "H2"], "about": "A calculated cycle of thermal atomic layer deposition (ALD), in growth on one face of the film itself, so it says nothing of nucleation on another material. Its values are calculated, and use a measurement only where they say so. The precursor and the process may never have been tried, and volatility wasn't calculated. * marks an adsorbed species, (g) a gas and (s) a solid. Formulas show which atoms are joined, and no multiple bonds.", "caveat": "In rev-vdW-DF2's tests of this slab with Cl, CO and an adatom, a finer k-mesh than the energies' moved an energy of adsorption by up to 0.01 eV (0.8%), a wider cell (where the site was the same) by 0.008 eV (0.5%), and more held layers by 0.01 eV (0.7%), where the percentages are of those energies' mean size. By rev-vdW-DF2's static energies this ending would take up more Si even at the film's Si-poor limit, so a lone fragment here binds to a face that would probably be partly covered. The film is taken to be this form of the crystal, though it may grow in another, or be amorphous.", "series": ["Thermal ALD on C54-TiSi₂(131) with SiCl4 and then H2, in which the metal's precursor changes", "Thermal ALD on C54-TiSi₂(131) from Ti(N(CH3)2)2Cl2, in which the co-reactant changes", "Thermal ALD from Ti(N(CH3)2)2Cl2 and SiCl4 and then H2, in which the film or its face changes"], "conditions": "Ti(N(CH3)2)2Cl2 at 10 Pa for 2 s, then SiCl4 at 100 Pa for 10 s, then H2 at 100 Pa for 10 s, each followed by 5 s in vacuum.", "method": {"slab": "The slab was cut from the crystal at rev-vdW-DF2's lattice (a = 4.805, b = 8.267, c = 8.541 Å), and is 7.5 Å thick, with its lowest 50% of atoms held and Si and Ti outermost. In rev-vdW-DF2 its surface energy is 10% above that of the lowest face that was tried, (111), at chemical potentials midway between those of the film's equilibria with its two neighbouring solids.", "dft": "Plane-wave PAW DFT in our DFT code. Each adsorbed fragment and each step was calculated alone on a slab about 11 to 14 Å wide. Learned potentials proposed poses and paths, and rev-vdW-DF2 gave the structures and the adsorbates' harmonic vibrations. r²SCAN+rVV10, optB88-vdW and RPBE are single points on those. optB88-vdW is close kin to rev-vdW-DF2, so their agreement shows little. RPBE has no dispersion, and can leave a molecule unbound on those structures, which acts as a false barrier to its landing, so its kinetics means little for bulky precursors.", "network": "The steps were listed by rule: the loss of each ligand, the scissions of small fragments, chosen transfers of H and of ligands, and the ways to volatile products. A step outside that list may be faster. A metal complex or silane that any of our cycles doses is taken only in the pose in which it lands, even where a step makes it on the face. Some have a form that is lower by 0.2 to about 2 eV, so such a step can be far too slow. A larger ligand breaks down only by the one or two routes that a rough search with the learned potential PET-MAD found easiest, and takes H in one order. That choice matters: for one Ru precursor, adding other cycles' carbon fragments cut the growth 7 to 600 times, and the precursor's own deposition thousands of times.", "rates": "Harmonic transition-state theory, on the adsorbates' own modes less a saddle's lowest, with those under 50 cm⁻¹ raised to that, and ideal gases with their full entropy. There's no tunnelling, and equivalent paths count once. Diffusion and a molecule's landing in its adsorbed state are assumed to have no barrier. An atom joins or leaves a solid, with no barrier, as a bare adatom. On a flat face a lone one usually lies well above the solid, so the last ligand may leave more easily at a real step or island. A metal atom can also do so with one of the face's O, as at a kink, and in a further run with one halogen. Either can give etching, which may or may not be real. Where DFT's layers of a compound film's own elements, or of Al or Zn, gather into islands, atoms also pass straight between those and the solids, which can speed etching as well as growth, though a step's values are a lone adatom's. Other atoms first have to leave theirs.", "simulation": "Our own mean-field rate equations, with 15 sites a nm² and nothing fitted to measurements, ran from the clean face for up to 100 cycles. Residues can go on building up for thousands, so even a growth that isn't marked as still changing may later fall, or stop. By-products never return, one with a metal, Si or B but no C or H leaves no faster than its vapour pressure in that functional allows (where it isn't also a reactant, and the calculated solids and 100 Pa of O2 can make it up; RPBE's is often many powers of ten above the others', and can give false etching), and the face keeps its structure. In a cycle, residues stay on top and block the face, and a solid that their chemical potentials favour is only noted. The precursor was also run by itself, on the steps that all its cycles on this face share, and once more with its metal's carbides, nitrides, oxides and phosphides free to grow and one atomic layer of the film within reach. Any carbon of its own can also become graphite, with no barrier, in a third such run, and in no other. In those three its own O, and its N except on a nitride, are crowded as its other fragments are. No other solid has a surface of its own, so the model can miss the growth of an oxide that ends a real window. The cycles ended sooner only where they repeated exactly, or were very slow to integrate. Any others are marked as still changing if their deposit varied by over 5% plus 0.005 atoms a nm² in the last 30, unless they swing. A swing's mean can depend on the time steps. The metal and each calculated compound of the film's two elements can grow, with no barrier to nucleation or to mixing, though a bare metal atom reaches a compound only through its pure solid, and one atomic layer of the earlier film can react in each cycle, or in the whole of a reactant's run by itself. Many windows rest on that depth. Si or B that nothing takes up stays adsorbed, so its dose limits itself by assumption. Bare foreign adatoms that are under 1e-20 a site name no solid, unless the face also holds islands of them, or bare carbon chains.", "crowding": "A fragment's binding weakens as in DFT's layers of it, or of one with the same two or more atoms other than H, and steeply beyond the densest, which a small cell can make too sharp for a large ligand. Any other, and NH3, is raised by the layer's spreading pressure times its van der Waals footprint, and if it's volatile by at most its binding. Any attraction in DFT's layers is left out, unless single atoms gather into islands. A gas with a calculated vapour pressure counts as volatile above 1e-4 Pa, a sharp switch that can itself start or stop the growth. Only this cycle's own layers lend their curves, so another cycle on this face may crowd the same fragment differently. A molecule that may lie on top of the layer takes almost no room, so one that evaporates slowly can pile up past a layer. A metal complex's saddle is raised as its reactants are, and any other by the mean of its two sides. There are no hydrogen bonds between unlike species, so NH3 and H2O are hindered too much. In 5678 of our rev-vdW-DF2 calculations of a fragment or a saddle in a layer of another, made after this rule was chosen, the mean rise was 0.52 eV, and 0.80 eV by this rule, whose mean error was 0.50 eV (77% of the rises' mean size). 40% of those layers were of O, CO, Cl or F, and 75% on pure metals. A full layer can jam, since a step's products need their whole size in it, which can give a false lack of growth. Growth can be very sensitive to those sizes: making one residue 7% smaller cut one cycle's a hundredfold, and giving fragments that differ only in H their own sizes, in place of one, moved some onsets by over 200 K, in several functionals alike. The model also assumes that H crowds only H, that bare metal atoms crowd only each other, that a co-reactant's own O, N, halogen, Si, B, Al or Zn species crowd only each other (but for O beside a halide or oxide precursor), and that all the rest crowd each other. In DFT's layers those groups do crowd each other. The assumption stands in for a real layer's defects and for reactions on top of it, so the groups' amounts can add up to more than a real face holds. One further run has a single group. Where a layer was calculated in two cells, and its lone fragment binds more strongly in the wider one than in the narrower, that gain is left out, as is any smaller repulsion."}, "checks_against_measurements": ["This model missed our pass mark against published processes (70% of each outcome right, and temperatures within 50 K, better than guessing their median and 75% in order). So did an earlier version, whose cases guided its changes. It ran at its own doses, on flat faces, and is fitted to no case, but wasn't built blind to any. Growth counted, self-limited or not, at any temperature that the paper tried, unless one foreign solid stayed favoured. The figures are rev-vdW-DF2's. Its new cases are too few for a pass. Of 6 processes that grew the metal, it grew it in 3, but all of those are just old cases with one more dose. In 6 that grew an oxide or a nitride, it grew no metal, but nothing else either. For 7 precursors, its temperatures of decomposition were a mean 219 K from the published ones (42% of the absolute temperature; +162 K with its sign), or 120 K (23%; +40 K) if their carbon can become graphite, against 85 K for guessing their median. Many of the published ones are only upper bounds, and one is disputed. On the old cases, which are no test of the changes, it grew the metal in 19 of the 24 that did (RPBE in 4, and rev-vdW-DF2 in 2 if every adsorbate crowds every other), and wrongly in 3 of the 11 that didn't. It was off by 78 K (16%; +58 K) in 18 lowest reported temperatures of growth, against 47 K for guessing, and by 267 K (50%; +255 K) in 8 of decomposition, or 126 K (24%; +37 K) with graphite, against 86 K. Temperatures outside 50 to 650 °C count as those ends, and without graphite 9 of the 15 precursors didn't decompose below 650 °C. Most of the processes that grew the metal burn the ligands of Ru, Rh or Ir, and none confirms the model's growth from a chloride, or of a silicide or an aluminide.", "The model also missed our pass mark on published processes for Co, Cu, Ni, Pt, W and four nitrides, with no silicide or aluminide among them. They were listed beforehand, but the model was then changed after runs on closely related cycles, and a few weren't calculated. In rev-vdW-DF2 it grew the metal in 13 of 15 that did (7 if every adsorbate crowds every other, and 4 in RPBE), though two of those were only a Cu precursor's own decomposition. The count stayed at 13 until more of nitrogen's steps were added, which made it 14, but that came after these results had been seen, so the gain is no test. It grew the metal in just 2 of 12 more that had been set aside as poorer tests. It grew a conducting nitride in 2 of 10 that did, and only from 450 °C. Of 28 that gave an oxide, another nitride or nothing, it wrongly grew the conductor in 11 (4 with that crowding), and nothing in 14. With O₂ or O₃ as the only co-reactant, all 12 processes of Co, Cu, Ni and W really gave oxides, but it gave the metal in 7. It was off by a mean 122 K (23% of the absolute temperature; +89 K with its sign) in 11 lowest reported temperatures of growth, most of all on the nitrides, against 79 K for guessing their median. In 11 temperatures of decomposition, many only bounds and none on Cu or Ni, it was off by 264 K (51%; +264 K), or 135 K (26%; +84 K) with graphite, against 66 K. Those figures count as 650 °C the 2 that didn't grow below that, and the 7 that didn't decompose (1 with graphite).", "Against the tabulated enthalpies of 26 whole reactions of 12 precursors (halides, carbonyls and RuO₄), for each molecule of precursor, the mean absolute error was 1.57 eV (47% of the mean size) in rev-vdW-DF2, 1.59 (47%) in r²SCAN+rVV10, 1.94 (57%) in optB88-vdW and 1.76 (52%) in RPBE. Every one was too far uphill in every method, so the methods' spread doesn't show this error. VASP repeated three of them in all but RPBE, and was a further 0.05 to 0.36 eV uphill (2% to 13% of the error). In rev-vdW-DF2, 93 differences between them of over 0.3 eV (5.1 on average) were 15% off, and 95% had the right sign. So rev-vdW-DF2 missed our pass mark (0.5 eV and 15%). For 3 that burn two precursors' ligands, the mean absolute error was 5.53 eV (8.9% of the mean size) in rev-vdW-DF2, 4.46 (7.1%) in r²SCAN+rVV10, 5.67 (9.1%) in optB88-vdW and 4.88 (7.8%) in RPBE. So rev-vdW-DF2 missed our pass mark (the same).", "Against 15 barriers of small molecules on Ru, Rh, Ir and NiAl, derived from measurements (three are those of functionals that match molecular beams, one of them RPBE), the mean absolute error was 0.41 eV (46% of the mean size) in rev-vdW-DF2, 0.50 (55%) in r²SCAN+rVV10, 0.35 (39%) in optB88-vdW and 0.16 (18%) in RPBE. On average rev-vdW-DF2 put the 7 from the gas 0.56 eV (77%) too low, the 5 splittings on the surface 0.29 eV (31%) too low and the 3 recombinations 0.28 eV (22%) too high. In rev-vdW-DF2, 29 differences between them of over 0.2 eV (0.87 on average) were 58% off, and 86% had the right sign. So rev-vdW-DF2 missed our pass mark (0.2 eV and 25%, with differences under 50% off and 85% right in sign). RPBE met it. Trends between faces are barely tested. No measured case had a halogen, a precursor or a large ligand, or was on Mo or a silicide.", "Against 9 binding energies of H, O and small molecules on Ru, Rh and Ir, derived from measurements, the mean absolute error was 0.33 eV (29% of the mean size) in rev-vdW-DF2, 0.49 (43%) in r²SCAN+rVV10, 0.33 (29%) in optB88-vdW and 0.29 (25%) in RPBE. In rev-vdW-DF2, all of them were too strong. RPBE's error is mostly that of NH₃ and two alkanes, which it binds too weakly or not at all. In rev-vdW-DF2, 7 differences between them of over 0.2 eV (0.61 on average) were 25% off, and 100% had the right sign. So rev-vdW-DF2 missed our pass mark (0.2 eV and 25%, with differences under 50% off and 85% right in sign). Trends between faces are barely tested. No measured case had a halogen, a precursor or a large ligand, or was on Mo or a compound."], "this_network": {"fragments": 80, "steps": {"with a saddle": 124, "with no saddle on their lowest proposed path": 3, "with an estimated top": 3, "dropped, since a fragment of theirs falls apart by itself": 3, "left out for want of a value": 1}, "layers": 18, "left_out": ["SiCl* + H* → HCl* + Si*"]}, "how_steps_are_given": "Each functional's list is the reaction energy and the barrier (electronic, in eV), and log10 of the rate constant per second at 200, 300 and 400 °C. All are for the bare face, and count from reactants that lie apart, so crowding changes them. A rate is the constant times each reactant's coverage, and a landing's is for one site at its dose's pressure. The bonds and the prefactor are rev-vdW-DF2's, and the prefactor goes with the electronic barrier at 300 °C. The lists of fastest steps rank only scissions, chosen transfers and desorption, and not additions or most other reverse steps, which may be faster.", "cycle": {"simulation": "rev-vdW-DF2's at 400 °C", "outcome": "self-limited growth, with solid TiN favoured", "its last cycle's balance for each Ti atom, to two figures, without traces but with side reactions, which an endless supply of gas can make huge": "1.9 Ti(N(CH3)2)2Cl2(g) + 2 SiCl4(g) + 2.1 H2(g) → 0.96 TiSi2(s) + 0.028 TiSi(s) + 0.94 TiCl4(g) + 1.8 CH3NCH2(g) + 0.1 C2H4(g) + 1.9 HCN(g) + 1.9 CH4(g) + 8 HCl(g) + 0.084 NH3(g)", "route": "One closed route along that cycle's net flows, for one unit of TiSi2. Others run beside it, so its net reaction needn't be the balance.", "net": {"reaction": "Ti(N(CH3)2)2Cl2(g) + 2 SiCl4(g) + 4 H2(g) → TiSi2(s) + 2 CH3NCH2(g) + 10 HCl(g)", "electronic energy, and free energy at 200, 300 and 400 °C with each gas at 1 bar, in eV": {"rev-vdW-DF2": [10.41, 6.5, 5.76, 5.01], "r²SCAN+rVV10": [11.28, 7.37, 6.63, 5.89], "optB88-vdW": [11.18, 7.28, 6.53, 5.79], "RPBE": [9.53, 5.62, 4.88, 4.14]}, "agreement": "The functionals agree on the sign at 300 °C, where they differ by up to 1.75 eV, or 29% of its mean size.", "by_other_methods": {"about": "Enthalpy at 298 K, partly from measurement. The gases and the solid's free atoms are in each method, in Gaussians, with rev-vdW-DF2's vibrations. The atoms condense by their elements' measured enthalpies of sublimation (CRC Handbook, 2000), and a compound forms from its elements in rev-vdW-DF2. It has no spin–orbit coupling, whose lowering of a heavy atom would put deposition further downhill. No rate or simulation uses it. Against the tabulated enthalpies of 12 reductions of gaseous halides and oxides by H₂, the mean absolute error was 0.46 eV (20% of the mean size) in ωB97M-V, 0.55 (23%) in ωB97M(2) and 0.35 (15%) in CCSD(T). So ωB97M-V missed our pass mark (0.5 eV and 15%). On the 26 reactions by which the slabs' methods were checked, the mean absolute error was 0.72 eV (21% of the mean size) in ωB97M-V, 0.85 (25%) in ωB97M(2) and 0.32 (9.4%) in CCSD(T). On the 3 that burn ligands, the mean absolute error was 1.68 eV (2.7% of the mean size) in ωB97M-V, 1.68 (2.7%) in ωB97M(2) and 0.32 (2.1%) in CCSD(T) (on the 1 that gave a value). No scored case had Rh or Ir.", "enthalpy_at_25_°C_eV": {"CCSD(T)": 9.65, "ωB97M-V": 9.43, "ωB97M(2)": 9.69}}}, "doses": [{"dose": "Ti(N(CH3)2)2Cl2", "sum": "Ti(N(CH3)2)2Cl2(g) + 2 TiCl2* + 2 Si* → TiSi2(s) + 2 TiCl3* + 2 CH3NCH2(g) + H2(g)", "steps": [{"step": "Ti(N(CH3)2)2Cl2(g) → Ti(N(CH3)2)2Cl2*", "rev-vdW-DF2": [-3.3, 0.0, 3.7, 3.7, 3.7], "r²SCAN+rVV10": [-3.55, 0.0, 3.7, 3.7, 3.7], "optB88-vdW": [-3.34, 0.0, 3.7, 3.7, 3.7], "RPBE": [-0.91, 0.0, 3.7, 2.7, 1.7]}, {"step": "Ti(N(CH3)2)2Cl2* → Ti(N(CH3)2)2Cl* + Cl*", "rev-vdW-DF2": [-0.9, 0.52, 7.9, 8.9, 9.6], "r²SCAN+rVV10": [-0.91, 0.64, 6.6, 7.8, 8.7], "optB88-vdW": [-0.98, 0.49, 8.2, 9.1, 9.7], "RPBE": [-1.3, 0.33, 10.0, 10.6, 11.0], "bonds_at_the_saddle": "Ti–Cl 2.82 Å", "log10_prefactor": 13.4}, {"step": "Ti(N(CH3)2)2Cl* → Ti(N(CH3)2)2* + Cl*", "rev-vdW-DF2": [0.02, 0.93, 4.1, 5.8, 6.9], "r²SCAN+rVV10": [0.1, 1.02, 3.1, 5.0, 6.3], "optB88-vdW": [0.06, 0.95, 3.9, 5.6, 6.8], "RPBE": [-0.01, 0.75, 6.0, 7.4, 8.3], "bonds_at_the_saddle": "Ti–Cl 3.86 Å", "log10_prefactor": 13.9}, {"step": "Ti(N(CH3)2)2* → Ti(CH3NCH2)(N(CH3)2)* + H*", "rev-vdW-DF2": [0.17, 0.48, 8.2, 8.8, 9.3], "r²SCAN+rVV10": [0.2, 0.53, 7.6, 8.3, 8.9], "optB88-vdW": [0.17, 0.55, 7.4, 8.2, 8.8], "RPBE": [0.21, 0.66, 6.2, 7.2, 7.9], "bonds_at_the_saddle": "C–H 1.77 Å", "log10_prefactor": 13.0}, {"step": "Ti(CH3NCH2)(N(CH3)2)* → Ti(N(CH3)2)* + CH3NCH2*", "rev-vdW-DF2": [0.89, 1.59, -4.1, -1.2, 0.8], "r²SCAN+rVV10": [0.96, 1.82, -6.5, -3.2, -0.9], "optB88-vdW": [0.96, 1.65, -4.8, -1.8, 0.3], "RPBE": [1.04, 1.82, -6.5, -3.2, -0.9], "bonds_at_the_saddle": "Ti–N 2.77 Å", "log10_prefactor": 12.8}, {"step": "Ti(N(CH3)2)* → Ti(CH3NCH2)* + H*", "rev-vdW-DF2": [0.27, 0.58, 7.7, 8.6, 9.2], "r²SCAN+rVV10": [0.29, 0.6, 7.5, 8.4, 9.0], "optB88-vdW": [0.28, 0.64, 7.1, 8.0, 8.7], "RPBE": [0.26, 0.63, 7.2, 8.1, 8.8], "bonds_at_the_saddle": "C–H 1.53 Å", "log10_prefactor": 13.7}, {"step": "Ti(CH3NCH2)* → Ti* + CH3NCH2*", "note": "Its lowest proposed path had no saddle. Any further barrier is the height of a pose on that path over the lowest one.", "rev-vdW-DF2": [0.35, 0.7, 5.8, 7.1, 8.1], "r²SCAN+rVV10": [0.35, 0.72, 5.6, 7.0, 8.0], "optB88-vdW": [0.38, 0.69, 5.8, 7.2, 8.2], "RPBE": [0.56, 0.78, 5.0, 6.5, 7.5], "log10_prefactor": 13.3}, {"step": "CH3NCH2* → CH3NCH2(g)", "times": "2", "rev-vdW-DF2": [2.22, 2.22, -4.5, -0.5, 2.2], "r²SCAN+rVV10": [2.39, 2.39, -6.3, -2.0, 0.9], "optB88-vdW": [2.22, 2.22, -4.5, -0.5, 2.2], "RPBE": [1.25, 1.25, 5.9, 8.0, 9.5], "log10_prefactor": 19.0}, {"step": "TiCl2* + Cl* → TiCl3*", "times": "2", "rev-vdW-DF2": [0.17, 0.89, 2.9, 4.5, 5.7], "r²SCAN+rVV10": [0.11, 0.93, 2.4, 4.1, 5.4], "optB88-vdW": [0.17, 0.94, 2.3, 4.0, 5.3], "RPBE": [0.16, 1.04, 1.3, 3.2, 4.6], "bonds_at_the_saddle": "Ti–Cl 3.29 Å", "log10_prefactor": 12.3}, {"step": "2 H* → H2*", "rev-vdW-DF2": [0.09, 0.53, 7.7, 8.7, 9.4], "r²SCAN+rVV10": [0.08, 0.51, 8.0, 8.9, 9.5], "optB88-vdW": [0.07, 0.58, 7.2, 8.2, 9.0], "RPBE": [0.02, 0.5, 8.0, 8.9, 9.6], "bonds_at_the_saddle": "H–H 1.12 Å", "log10_prefactor": 13.3}, {"step": "H2* → H2(g)", "rev-vdW-DF2": [0.39, 0.39, 10.4, 10.9, 11.3], "r²SCAN+rVV10": [0.43, 0.43, 9.9, 10.5, 11.0], "optB88-vdW": [0.38, 0.38, 10.4, 11.0, 11.3], "RPBE": [0.17, 0.17, 12.7, 12.8, 12.9], "log10_prefactor": 14.3}, {"step": "Ti* → Ti(s)", "reaction_energy_eV": {"rev-vdW-DF2": -0.28, "r²SCAN+rVV10": -0.21, "optB88-vdW": -0.27, "RPBE": -0.27}}, {"step": "1/2 Ti(s) + Si* → 1/2 TiSi2(s)", "times": "2", "reaction_energy_eV": {"rev-vdW-DF2": -0.21, "r²SCAN+rVV10": -0.22, "optB88-vdW": -0.13, "RPBE": -0.18}}]}, {"dose": "SiCl4", "sum": "2 SiCl4(g) + 2 Si* → 4 SiCl2*", "steps": [{"step": "SiCl4(g) → SiCl4*", "times": "2", "rev-vdW-DF2": [-0.8, 0.0, 4.8, 4.8, 4.7], "r²SCAN+rVV10": [-0.83, 0.0, 4.8, 4.8, 4.7], "optB88-vdW": [-0.89, 0.0, 4.8, 4.8, 4.7], "RPBE": [0.18, 0.18, -0.6, 0.0, 0.4]}, {"step": "SiCl4* → SiCl3* + Cl*", "times": "2", "rev-vdW-DF2": [-2.53, 0.11, 12.2, 12.4, 12.5], "r²SCAN+rVV10": [-2.41, 0.28, 10.4, 10.9, 11.2], "optB88-vdW": [-2.5, 0.1, 12.3, 12.5, 12.6], "RPBE": [-2.22, 0.2, 11.2, 11.6, 11.8], "bonds_at_the_saddle": "Si–Cl 2.24 Å", "log10_prefactor": 13.3}, {"step": "SiCl3* → SiCl2* + Cl*", "times": "2", "rev-vdW-DF2": [-1.16, 0.05, 12.2, 12.3, 12.4], "r²SCAN+rVV10": [-1.36, 0.1, 11.7, 11.9, 12.1], "optB88-vdW": [-1.16, 0.04, 12.3, 12.4, 12.5], "RPBE": [-1.16, 0.07, 12.0, 12.2, 12.3], "bonds_at_the_saddle": "Si–Cl 2.76 Å", "log10_prefactor": 12.8}, {"step": "Cl* + Si* → SiCl*", "times": "2", "rev-vdW-DF2": [1.02, 1.03, 1.0, 3.0, 4.3], "r²SCAN+rVV10": [0.97, 0.98, 1.5, 3.3, 4.6], "optB88-vdW": [1.07, 1.07, 0.5, 2.6, 4.0], "RPBE": [0.91, 0.93, 2.1, 3.8, 5.1], "bonds_at_the_saddle": "Si–Cl 2.11 Å", "log10_prefactor": 12.0}, {"step": "SiCl* + Cl* → SiCl2*", "times": "2", "rev-vdW-DF2": [0.21, 0.23, 9.3, 9.7, 10.0], "r²SCAN+rVV10": [0.21, 0.23, 9.2, 9.7, 10.0], "optB88-vdW": [0.27, 0.27, 8.8, 9.3, 9.7], "RPBE": [0.42, 0.43, 7.2, 8.0, 8.5], "bonds_at_the_saddle": "Si–Cl 2.56 Å", "log10_prefactor": 11.7}]}, {"dose": "H2", "sum": "2 TiCl3* + 4 SiCl2* + 5 H2(g) → 2 TiCl2* + 10 HCl(g) + 4 Si*", "steps": [{"step": "TiCl3* → TiCl2* + Cl*", "times": "2", "rev-vdW-DF2": [-0.17, 0.72, 4.7, 6.1, 7.0], "r²SCAN+rVV10": [-0.11, 0.82, 3.7, 5.2, 6.3], "optB88-vdW": [-0.17, 0.77, 4.2, 5.6, 6.6], "RPBE": [-0.16, 0.88, 3.0, 4.7, 5.8], "bonds_at_the_saddle": "Ti–Cl 3.29 Å", "log10_prefactor": 12.4}, {"step": "SiCl2* → SiCl* + Cl*", "times": "4", "rev-vdW-DF2": [-0.21, 0.01, 12.2, 12.3, 12.3], "r²SCAN+rVV10": [-0.21, 0.02, 12.1, 12.2, 12.2], "optB88-vdW": [-0.27, 0.01, 12.3, 12.3, 12.4], "RPBE": [-0.42, 0.01, 12.3, 12.3, 12.3], "bonds_at_the_saddle": "Si–Cl 2.56 Å", "log10_prefactor": 12.4}, {"step": "H2(g) → H2*", "times": "5", "rev-vdW-DF2": [-0.39, 0.0, 5.8, 5.7, 5.7], "r²SCAN+rVV10": [-0.43, 0.0, 5.8, 5.7, 5.7], "optB88-vdW": [-0.38, 0.0, 5.8, 5.7, 5.7], "RPBE": [-0.17, 0.0, 5.8, 5.7, 5.7]}, {"step": "SiCl* → Cl* + Si*", "times": "4", "rev-vdW-DF2": [-1.02, 0.01, 12.1, 12.1, 12.1], "r²SCAN+rVV10": [-0.97, 0.02, 12.0, 12.0, 12.0], "optB88-vdW": [-1.07, 0.01, 12.1, 12.1, 12.1], "RPBE": [-0.91, 0.02, 12.0, 12.0, 12.1], "bonds_at_the_saddle": "Si–Cl 2.11 Å", "log10_prefactor": 12.2}, {"step": "H2* → 2 H*", "times": "5", "rev-vdW-DF2": [-0.09, 0.43, 8.0, 8.7, 9.1], "r²SCAN+rVV10": [-0.08, 0.42, 8.2, 8.8, 9.2], "optB88-vdW": [-0.07, 0.51, 7.2, 8.0, 8.5], "RPBE": [-0.02, 0.48, 7.6, 8.3, 8.8], "bonds_at_the_saddle": "H–H 1.12 Å", "log10_prefactor": 12.5}, {"step": "Cl* + H* → HCl(g)", "times": "10", "note": "No minimum was found for HCl*, whose pieces stand for it.", "rev-vdW-DF2": [2.25, 2.25, -8.7, -4.5, -1.7], "r²SCAN+rVV10": [2.33, 2.33, -9.5, -5.2, -2.3], "optB88-vdW": [2.33, 2.33, -9.5, -5.2, -2.2], "RPBE": [1.76, 1.76, -3.4, -0.2, 2.0], "log10_prefactor": 15.3}]}]}, "competing_reactions": {"fastest_steps_of_each_reactant_and_ligand": {"Ti(N(CH3)2)2Cl2*": [{"step": "Ti(N(CH3)2)2Cl2* → Ti(N(CH3)2)2Cl* + Cl*", "values": "as above"}, {"step": "Ti(N(CH3)2)2Cl2* → Ti(N(CH3)2)Cl2* + N(CH3)2*", "rev-vdW-DF2": [-0.84, 0.45, 8.0, 8.8, 9.4], "r²SCAN+rVV10": [-0.79, 0.48, 7.7, 8.6, 9.2], "optB88-vdW": [-0.86, 0.45, 8.0, 8.8, 9.4], "RPBE": [-1.3, 0.45, 8.0, 8.8, 9.4], "bonds_at_the_saddle": "Ti–N 2.80 Å", "log10_prefactor": 12.8}, {"step": "Ti(N(CH3)2)2Cl2* → Ti(CH3NCH2)(N(CH3)2)Cl2* + H*", "rev-vdW-DF2": [-0.11, 0.97, 5.2, 6.7, 7.8], "r²SCAN+rVV10": [-0.05, 1.14, 3.3, 5.2, 6.5], "optB88-vdW": [-0.08, 1.02, 4.6, 6.2, 7.4], "RPBE": [0.04, 1.02, 4.7, 6.3, 7.4], "bonds_at_the_saddle": "C–H 2.03 Å", "log10_prefactor": 15.2}, {"step": "Ti(N(CH3)2)2Cl2* → Ti(N(CH3)2)2Cl2(g)", "rev-vdW-DF2": [3.3, 3.3, -12.9, -6.9, -2.7], "r²SCAN+rVV10": [3.55, 3.55, -15.6, -9.2, -4.7], "optB88-vdW": [3.34, 3.34, -13.3, -7.3, -3.0], "RPBE": [0.91, 0.91, 12.6, 13.1, 13.1], "log10_prefactor": 22.1}], "SiCl4*": [{"step": "SiCl4* → SiCl3* + Cl*", "values": "as above"}, {"step": "SiCl4* → SiCl4(g)", "rev-vdW-DF2": [0.8, 0.8, 7.9, 9.2, 10.1], "r²SCAN+rVV10": [0.83, 0.83, 7.6, 9.0, 9.9], "optB88-vdW": [0.89, 0.89, 6.9, 8.4, 9.4], "RPBE": [-0.18, 0.0, 13.0, 13.1, 13.1], "log10_prefactor": 16.2}], "H2*": [{"step": "H2* → H2(g)", "values": "as above"}, {"step": "H2* → 2 H*", "values": "as above"}, {"step": "H2* + Cl* → Cl* + 2 H*", "note": "No minimum was found for HCl*, whose pieces stand for it.", "rev-vdW-DF2": [-0.09, 1.54, -4.0, -1.3, 0.6], "r²SCAN+rVV10": [-0.08, 1.61, -4.7, -1.9, 0.0], "optB88-vdW": [-0.07, 1.62, -4.9, -2.0, -0.1], "RPBE": [-0.02, 1.58, -4.4, -1.7, 0.3], "bonds_at_the_saddle": "H–H 1.48 Å, H–Cl 1.40 Å", "log10_prefactor": 12.2}], "N(CH3)2*": [{"step": "N(CH3)2* → CH3NCH2* + H*", "rev-vdW-DF2": [-0.03, 1.08, 1.3, 3.1, 4.3], "r²SCAN+rVV10": [-0.08, 1.05, 1.7, 3.4, 4.6], "optB88-vdW": [0.04, 1.2, 0.1, 2.1, 3.4], "RPBE": [0.3, 1.47, -2.8, -0.4, 1.4], "bonds_at_the_saddle": "C–H 1.64 Å", "log10_prefactor": 12.6}]}, "the_precursor_alone": {"about": "One dose and purge of the precursor on the clean face at 400 °C, in rev-vdW-DF2's simulation.", "gases_given_off_less_taken_up_per_nm2": {"H2(g)": 7.2, "CH3NCH2(g)": 5.1, "Ti(N(CH3)2)2Cl2(g)": -4.7, "HCN(g)": 1.8, "TiCl4(g)": 0.43, "HN(CH3)2(g)": 0.076, "HCl(g)": 0.024}, "left_on_each_nm2": {"TiCl3*": 2.4, "SiN(CH3)2*": 2.3, "Si*": 1.1, "C2*": 0.98, "TiCl2*": 0.27, "N*": 0.091}, "one_of_its_routes": "1/3 TiSi2(s) + Ti(N(CH3)2)2Cl2(g) → 2/3 TiSi(s) + 2/3 TiCl3* + 2 CH3NCH2(g) + H2(g)", "steps": [{"step": "Ti(N(CH3)2)2Cl2(g) → Ti(N(CH3)2)2Cl2*", "values": "as above"}, {"step": "Ti(N(CH3)2)2Cl2* → Ti(N(CH3)2)2Cl* + Cl*", "times": "1/3", "values": "as above"}, {"step": "Ti(N(CH3)2)2Cl2* → Ti(N(CH3)2)Cl2* + N(CH3)2*", "times": "2/3", "values": "as above"}, {"step": "Ti(N(CH3)2)2Cl* → Ti(N(CH3)2)2* + Cl*", "times": "1/3", "values": "as above"}, {"step": "Ti(N(CH3)2)2* → Ti(CH3NCH2)(N(CH3)2)* + H*", "times": "1/3", "values": "as above"}, {"step": "Ti(CH3NCH2)(N(CH3)2)* → Ti(N(CH3)2)* + CH3NCH2*", "times": "1/3", "values": "as above"}, {"step": "Ti(N(CH3)2)Cl2* → TiCl2* + N(CH3)2*", "times": "2/3", "rev-vdW-DF2": [0.22, 1.15, -0.6, 1.6, 3.1], "r²SCAN+rVV10": [0.33, 1.26, -1.8, 0.6, 2.2], "optB88-vdW": [0.21, 1.14, -0.5, 1.6, 3.1], "RPBE": [0.06, 1.25, -1.6, 0.7, 2.3], "bonds_at_the_saddle": "Ti–N 2.90 Å", "log10_prefactor": 11.6}, {"step": "Ti(N(CH3)2)* → Ti(CH3NCH2)* + H*", "times": "1/3", "values": "as above"}, {"step": "Ti(CH3NCH2)* → Ti* + CH3NCH2*", "times": "1/3", "values": "as above"}, {"step": "N(CH3)2* → CH3NCH2* + H*", "times": "4/3", "values": "as above"}, {"step": "CH3NCH2* → CH3NCH2(g)", "times": "2", "values": "as above"}, {"step": "TiCl2* + Cl* → TiCl3*", "times": "2/3", "values": "as above"}, {"step": "2 H* → H2*", "values": "as above"}, {"step": "H2* → H2(g)", "values": "as above"}, {"step": "Ti* → Ti(s)", "times": "1/3", "values": "as above"}, {"step": "TiSi2(s) → TiSi(s) + Si*", "times": "2/3", "reaction_energy_eV": {"rev-vdW-DF2": -0.51, "r²SCAN+rVV10": -0.6, "optB88-vdW": -0.61, "RPBE": -0.53}}, {"step": "1/2 Ti(s) + Si* → 1/2 TiSi2(s)", "times": "2/3", "values": "as above"}]}, "by_thermodynamics": {"about": "Each reactant's most favourable overall reaction by itself or with the film, whatever its rate, among the calculated solids and this network's gases, by rev-vdW-DF2's free energy at 300 °C.", "Ti(N(CH3)2)2Cl2": {"reaction": "11/6 TiSi2(s) + Ti(N(CH3)2)2Cl2(g) → 11/3 SiC(s) + 1/3 TiC(s) + 2 TiN(s) + 1/2 TiCl4(g) + 6 H2(g)", "electronic energy, and free energy at 200, 300 and 400 °C with each gas at 1 bar, in eV": {"rev-vdW-DF2": [-4.0, -7.86, -8.39, -8.93], "r²SCAN+rVV10": [-4.29, -8.15, -8.68, -9.22], "optB88-vdW": [-4.66, -8.53, -9.05, -9.59], "RPBE": [-1.67, -5.54, -6.07, -6.61]}, "agreement": "The functionals agree on the sign at 300 °C, where they differ by up to 2.98 eV, or 37% of its mean size."}, "SiCl4": {"reaction": "TiSi2(s) + SiCl4(g) → 3 Si(s) + TiCl4(g)", "electronic energy, and free energy at 200, 300 and 400 °C with each gas at 1 bar, in eV": {"rev-vdW-DF2": [-0.27, -0.35, -0.36, -0.38], "r²SCAN+rVV10": [-0.23, -0.3, -0.32, -0.34], "optB88-vdW": [-0.7, -0.78, -0.79, -0.81], "RPBE": [-0.36, -0.43, -0.45, -0.47]}, "agreement": "The functionals agree on the sign at 300 °C, where they differ by up to 0.47 eV, or 98% of its mean size."}, "H2": "none"}, "decomposition_in_the_gas": {"method": "Single points in Gaussian bases in our DFT code, on PBE0-D3(BJ) structures, for the single steps that a search with the learned potential OrbMol-v2 found likeliest. Saddles have transition-state theory's rates, and bonds that break without one a ceiling, from rejoining at every collision. The rates are for 10 Pa of the vapour in 100 Pa of N2, and are forward ones alone, so less is lost where the products rejoin. Surfaces, chains and routes of several steps aren't counted, and can be far faster. Against 5 measured rates of silanes' and aluminium alkyls' eliminations at high pressure, the rates were off by a mean factor of 18.1 in ωB97M-V, 19.8 in PBE0-D3(BJ) and 86.0 in r²SCAN-D4. As free-energy barriers, in ωB97M-V, 8 differences between them of over 0.2 eV (0.68 on average) were 29% off, and 100% had the right sign. So ωB97M-V missed our pass mark (tenfold, with differences under 50% off and 85% right in sign). No transition metal's rate was checked, nor the slowing at low pressure. These rates aren't in the simulation.", "Ti(N(CH3)2)2Cl2": {"fastest_at_400_°C": "Ti(N(CH3)2)2Cl2 → Ti(CH3NCH2)Cl2 + HN(CH3)2", "log10 of the calculated channels' forward rate per second at 200, 300 and 400 °C": {"ωB97M-V": [-5.5, -2.4, -0.1], "PBE0-D3(BJ)": [-4.7, -1.2, 0.9], "r²SCAN-D4": [-6.1, -1.7, 0.5], "ωB97M(2)": [-5.4, -2.3, -0.1], "CCSD(T)": [-5.7, -2.2, 0.0]}}, "SiCl4": {"fastest_at_400_°C": "SiCl4 → SiCl3 + Cl", "log10 of a ceiling on the calculated channels' forward rate per second at 200, 300 and 400 °C": {"ωB97M-V": [-33.7, -25.2, -19.3], "PBE0-D3(BJ)": [-31.8, -23.6, -18.0], "r²SCAN-D4": [-31.6, -23.5, -17.9], "ωB97M(2)": [-33.3, -24.9, -19.1], "CCSD(T)": [-32.7, -24.4, -18.6]}}, "H2": {"fastest_at_400_°C": "H2 → 2 H", "log10 of a ceiling on the calculated channels' forward rate per second at 200, 300 and 400 °C": {"ωB97M-V": [-39.8, -31.6, -25.8], "PBE0-D3(BJ)": [-38.0, -30.1, -24.5], "r²SCAN-D4": [-39.4, -31.3, -25.6], "ωB97M(2)": [-39.8, -31.6, -25.8], "CCSD(T)": [-40.2, -31.9, -26.1]}}}}, "simulated_growth": {"about": "Simulated every 25 °C. Growth is the metal's atoms a nm² in the last cycle, and counts from 0.15. It's unlimited, as in chemical vapour deposition, if it's over 30 or if a dose of the precursor by itself still deposits over a quarter as much after 200 to 1,900 s of it, on the shared steps, which lack any traps or routes that this cycle's add. That deposit may then still be changing, by tenfold or more. What one reactant deposits otherwise is named at about that share, and etching is a net loss of the metal. Such rates assume an endless supply of gas. Self-limited growth needn't be saturated, since the cycle may clear the residues that stop a reactant by itself. A window is where growth is self-limited, the metal's share of the deposit is within 9 at.% of the film's, the precursor doesn't go on depositing with its residues, and no foreign solid is named. One is named only if it's favoured at the end of every dose (in unlimited growth, of the precursor's), among the elements and the incomplete set of compounds, nearly all binary, that were calculated. The face also has to hold over one atom a nm² of each of its foreign elements, even if only in whole ligands, so a solid may be favoured within a window too. Of several, the one that gains most for each of its atoms is named, though another may be more stable. Where the cycles swing, and no solid passes that test in all of them, one that passes it in over half of them is named. All four functionals put every checked deposition from a halide, a carbonyl or RuO4 too far uphill, by about half of its enthalpy's mean size, so a lack of growth, or etching, may be false even where they agree.", "doubt": "Any metal from the precursor by itself grows at this compound face's rates, though it would soon cover the face, so such growth may be false. The precursor's carbon has no sink in the model's main runs, so any that stays shuts the face, and limits the growth by assumption. A lack of deposition by the precursor alone, or a window's upper end, is therefore no sign that it's stable. In the other limit, if its carbon can also become graphite with no barrier, which may be too easy, the precursor alone first goes on depositing at 500 °C in rev-vdW-DF2. Only bare C atoms and chains become graphite, so any other fragments can jam the face, and delay that by over 100 K. Near or below the simulated amounts of N*, DFT's layers rebuild the face or react, so their saturation is unsure, and a real face may go on reacting.", "rev-vdW-DF2": {"outcomes": {"50 °C": "no growth of TiSi2, with solid TiC favoured", "75 to 350 °C": "no growth of TiSi2, with solid TiN favoured", "375 to 475 °C": "self-limited growth, with solid TiN favoured", "500 °C": "self-limited growth, with solid TiN favoured; the precursor by itself deposits more if its residues can form TiC", "525 °C": "etching, with solid SiC favoured; the precursor by itself deposits more if its residues can form TiC", "550 °C": "etching, with solid TiC favoured; the precursor by itself deposits more if its residues can form TiC", "575 to 650 °C": "etching, with solid C favoured; a dose converts or removes nearly all of the main solid within reach, so the amounts may depend on that assumed depth; the precursor by itself deposits more if its residues can form TiC"}, "°C": [100, 150, 200, 250, 300, 350, 400], "Ti in a cycle": [0, 0, 0, 0, 0.012, 0.095, 0.78], "Si in a cycle": [0, 0, 0, 0, 0.025, 0.19, 1.5], "Ti from the precursor alone, with no sink for its carbon": [0, 0, 0, 0.0061, 0.013, 0, 0], "Ti from the precursor alone, if its residues can form solids, and its carbon graphite, with no barrier": [0, 0, 0, 0.0068, 0.027, 0, 0], "still_changing_in_the_last_cycle": "100 °C", "where_the_layer_swings_from_cycle_to_cycle_so_that_the_last_ones'_mean_is_given": "300 °C", "C left in broken ligands by its first dose": [4.6, 4.8, 7.0, 8.0, 8.1, 7.0, 6.6], "at_350_°C_where_the_cycles_give_no_growth": {"left_on_each_nm2": {"Si*": 13, "N*": 3.0, "TiCl3*": 2.0, "TiCl2*": 0.38}, "most_limiting_step": "Ti(CH3NCH2)(N(CH3)2)* → Ti(N(CH3)2)* + CH3NCH2*, in the dose and purge of Ti(N(CH3)2)2Cl2. Its barrier on the bare face is 1.59 eV. Made ten times faster both ways, it raises the growth a few cycles later from 0.095 to 0.2, the most of 9 tried that pile up no residue. Over the last 20 of 200 more cycles the mean growth is 0.19 with that haste, and 0.088 without."}}, "r²SCAN+rVV10": {"outcomes": {"50 °C": "no growth of TiSi2, with solid TiN favoured", "75 °C": "no growth of TiSi2, with solid SiC favoured", "100 °C": "no growth of TiSi2, with solid TiN favoured", "125 °C": "no growth of TiSi2, with solid SiC favoured", "150 to 400 °C": "no growth of TiSi2, with solid TiN favoured", "425 to 500 °C": "self-limited growth, with solid TiN favoured", "525 °C": "self-limited growth, off the film's composition, with solid TiN favoured", "550 °C": "self-limited growth, with solid TiN favoured", "575 to 600 °C": "self-limited growth, off the film's composition, with solid TiN favoured", "625 to 650 °C": "self-limited growth, with solid TiN favoured; the precursor by itself deposits more if its residues can form TiC"}, "°C": [100, 150, 200, 250, 300, 350, 400], "Ti in a cycle": [0, 0, 0, 0, 0.0089, 0.036, 0.14], "Si in a cycle": [0, 0, 0, 0, 0, 0.035, 0.27], "Ti from the precursor alone, with no sink for its carbon": [0, 0, 0, 0, 0, 0.029, 0.007], "Ti from the precursor alone, if its residues can form solids, and its carbon graphite, with no barrier": [0, 0, 0, 0, 0, 0.024, 0.08], "still_changing_in_the_last_cycle": "300 to 325 and 425 to 450 °C", "C left in broken ligands by its first dose": [4.7, 4.7, 5.2, 7.2, 7.9, 8.0, 7.6], "at_400_°C_where_the_cycles_give_no_growth": {"left_on_each_nm2": {"Si*": 8.5, "N*": 6.2, "TiCl3*": 1.5, "TiCl2*": 0.34}, "most_limiting_step": "The face is still slowly filling with N, of which the doses remove less than they bring."}}, "optB88-vdW": {"outcomes": {"50 to 100 °C": "no growth of TiSi2, with solid SiC favoured", "125 to 300 °C": "no growth of TiSi2, with solid TiN favoured", "325 °C": "no growth of TiSi2", "350 to 375 °C": "no growth of TiSi2, with solid TiN favoured", "400 °C": "self-limited growth, with solid TiN favoured", "425 °C": "no growth of TiSi2, with solid TiN favoured", "450 °C": "no growth of TiSi2, with solid TiN favoured; a dose converts or removes nearly all of the main solid within reach, so the amounts may depend on that assumed depth", "475 °C": "etching, with solid TiN favoured", "500 °C": "no growth of TiSi2, with solid TiN favoured", "525 °C": "self-limited growth, with solid TiN favoured", "550 °C": "self-limited growth, with solid SiC favoured; a dose converts or removes nearly all of the main solid within reach, so the amounts may depend on that assumed depth; the precursor by itself deposits more if its residues can form Ti2N", "575 °C": "etching, with solid SiC favoured; a dose converts or removes nearly all of the main solid within reach, so the amounts may depend on that assumed depth; the precursor by itself deposits more if its residues can form Ti2N", "600 °C": "etching, with solid C favoured; a dose converts or removes nearly all of the main solid within reach, so the amounts may depend on that assumed depth; the precursor by itself deposits more if its residues can form Ti2N", "625 to 650 °C": "etching, with solid C favoured; a dose converts or removes nearly all of the main solid within reach, so the amounts may depend on that assumed depth; the precursor by itself deposits more if its residues can form TiC"}, "°C": [100, 150, 200, 250, 300, 350, 400], "Ti in a cycle": [0, 0, 0, 0, 0.017, 0.053, 0.18], "Si in a cycle": [-0.0071, 0, 0, -0.0083, 0.013, 0.097, 0.3], "Ti from the precursor alone, with no sink for its carbon": [0, 0, 0, 0, 0.029, 0, 0], "the same if its residues can form solids": [0, 0, 0, 0, 0.024, 0.081, 0.0056], "Ti from the precursor alone, if its residues can form solids, and its carbon graphite, with no barrier": [0, 0, 0, 0, 0.021, 0.051, 0.0056], "still_changing_in_the_last_cycle": "375 to 450 °C", "where_the_film_loses_almost_only_Si,_which_can't_last": "100 °C", "where_the_layer_swings_from_cycle_to_cycle_so_that_the_last_ones'_mean_is_given": "325 °C", "C left in broken ligands by its first dose": [4.5, 4.8, 7.7, 7.5, 7.5, 7.1, 5.7], "at_375_°C_where_the_cycles_give_no_growth": {"left_on_each_nm2": {"Si*": 14, "N*": 10, "TiCl3*": 0.79, "TiCl2*": 0.2}, "most_limiting_step": "The face is still slowly filling with N, of which the doses remove less than they bring."}}, "RPBE": {"outcomes": {"50 to 450 °C": "no growth of TiSi2", "475 to 575 °C": "self-limited growth, off the film's composition", "600 to 650 °C": "no growth of TiSi2"}, "°C": [100, 150, 200, 250, 300, 350, 400], "Ti in a cycle": [0, 0, 0, 0.0064, 0.0088, 0.044, 0.098], "Si in a cycle": [0, 0, 0, 0, 0.0053, 0.038, 0.094], "Ti from the precursor alone, with no sink for its carbon": [0, 0, 0, 0, 0, 0.013, 0.0064], "Ti from the precursor alone, if its residues can form solids, and its carbon graphite, with no barrier": [0, 0, 0, 0, 0, 0.013, 0.0066], "still_changing_in_the_last_cycle": "400 to 450 °C", "C left in broken ligands by its first dose": [1.5, 1.4, 1.2, 1.1, 0.97, 0.81, 0.41], "at_400_°C_where_the_cycles_give_no_growth": {"left_on_each_nm2": {"Si*": 2.7, "N*": 0.7, "Cl*": 0.38}, "most_limiting_step": "None was confirmed. Making Cl* + H* → HCl(g) ten times faster both ways raises the growth a few cycles later from 0.095 to 0.17, the most of 27 tried that pile up no residue, but that gain fades. Over the last 20 of 200 more cycles the mean growth is 0.052 with that haste, and 0.06 without. No other step was followed so long."}}, "rev-vdW-DF2, if every adsorbate crowds every other": {"50 to 75 °C": "no growth of TiSi2, with solid TiN favoured", "100 to 150 °C": "no growth of TiSi2, with solid TiC favoured", "175 to 225 °C": "no growth of TiSi2, with solid TiN favoured", "250 to 350 °C": "no growth of TiSi2", "375 °C": "self-limited growth, off the film's composition", "400 to 475 °C": "no growth of TiSi2", "500 to 525 °C": "self-limited growth, off the film's composition", "550 to 600 °C": "self-limited growth, off the film's composition; a dose converts or removes nearly all of the main solid within reach, so the amounts may depend on that assumed depth", "625 to 650 °C": "self-limited growth; a dose converts or removes nearly all of the main solid within reach, so the amounts may depend on that assumed depth"}, "rev-vdW-DF2, if a metal atom can join or leave the film with one halogen, as at a kink": {"50 °C": "no growth of TiSi2, with solid TiC favoured", "75 to 325 °C": "no growth of TiSi2, with solid TiN favoured", "350 to 425 °C": "self-limited growth, with solid TiN favoured", "450 to 475 °C": "self-limited growth, with solid TiN favoured; the precursor by itself deposits more if its residues can form TiC", "500 to 600 °C": "self-limited growth, with solid SiC favoured; the precursor by itself deposits more if its residues can form TiC", "625 °C": "etching, with solid SiC favoured; the precursor by itself deposits more if its residues can form TiC", "650 °C": "etching, with solid C favoured; a dose converts or removes nearly all of the main solid within reach, so the amounts may depend on that assumed depth; the precursor by itself deposits more if its residues can form TiC"}}, "one_simulated_cycle": {"about": "Cycle 100 of rev-vdW-DF2's simulation at 400 °C, on each nm². Only the largest amounts are given.", "doses": [{"dose": "Ti(N(CH3)2)2Cl2", "gases_given_off_less_taken_up": {"H2(g)": 1.6, "Ti(N(CH3)2)2Cl2(g)": -1.5, "CH3NCH2(g)": 0.95, "HCN(g)": 0.4, "TiCl4(g)": 0.32, "HCl(g)": 0.0081}, "left_after_its_purge": {"N*": 7.2, "Si*": 4.9, "SiN(CH3)2*": 1.6, "TiCl3*": 1.4, "C2*": 0.24, "TiCl2*": 0.19}, "change_in_solids": {"TiSi2(s)": 0.33, "TiSi(s)": 0.22}}, {"dose": "SiCl4", "gases_given_off_less_taken_up": {"H2(g)": 2.8, "SiCl4(g)": -1.6, "HCN(g)": 1.0, "HCl(g)": 0.66, "CH3NCH2(g)": 0.47, "TiCl4(g)": 0.42, "SiCl2(g)": 0.032}, "left_after_its_purge": {"N*": 7.3, "Si*": 5.4, "SiCl2*": 2.4, "TiCl3*": 1.2, "C2*": 0.87, "Cl*": 0.079}, "change_in_solids": {"TiSi2(s)": 0.31, "TiSi(s)": -0.26}}, {"dose": "H2", "gases_given_off_less_taken_up": {"H2(g)": -6.1, "HCl(g)": 5.6, "CH4(g)": 1.5, "C2H4(g)": 0.08, "HCN(g)": 0.069, "NH3(g)": 0.066, "C2H2(g)": 0.016}, "left_after_its_purge": {"Si*": 7.5, "N*": 7.2, "TiCl3*": 0.77, "TiCl2*": 0.25, "Cl*": 0.087}, "change_in_solids": {"TiSi2(s)": 0.11, "TiSi(s)": 0.064}}], "atoms_still_piling_up_in_each_cycle": {"N": 0.023}}, "simulated_window_up_to_400_°C": {"rev-vdW-DF2": "none", "r²SCAN+rVV10": "none", "optB88-vdW": "none", "RPBE": "none", "agreement": "No functional has one.", "rev-vdW-DF2, if every adsorbate crowds every other": "none", "rev-vdW-DF2, if the steps whose tops weren't found have no barrier": "none", "rev-vdW-DF2, if a metal atom can join or leave the film with one halogen, as at a kink": "none", "self-limited growth, without the window's other conditions": {"rev-vdW-DF2": "375 to 400 °C", "r²SCAN+rVV10": "none", "optB88-vdW": "400 °C", "RPBE": "none"}}}